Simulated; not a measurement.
{"formula": "SnO2", "space_group": "P4_2/mnm", "property": "point defect", "of": {"defect": "Co on Sn's site"}, "method": {"name": "HSE06 supercell at one k-point, with the atoms relaxed from where r²SCAN left them after a search in PBEsol, and corrected for its size, with r²SCAN's changes of energy in a larger supercell of 144 atoms", "program": "VASP 6.6.1, with our DFT code for the band gap and the permittivities, and pydefect 0.10.1 for the correction", "known_error": "Twelve levels of V to Ni in five semiconductors, none an oxide or halide, lay 0.2 eV too near the valence band on average and up to 0.75; those tests had no larger supercell and no relaxation in the hybrid. This method failed a later check on 3d metals on a host atom's site, though it would have passed without the cases in Ge. It missed 10 of 29 measured levels, and we allowed at most a fifth. With each missed one put at a band edge, it was off by 22% of the gap on average, and a guess of mid-gap by 22%. That leaves out 16 more, which it hadn't settled or hadn't been run for. Of the 14 in hosts other than Ge it missed 1, and was off by 9%, against that guess's 22%."}, "notes": ["Charges from +3 to −3 were calculated, in a supercell of 72 atoms whose images lie 9.5 Å apart. There, at one mean-value k-point, away from Γ, VASP relaxed 40 defect structures with PBEsol, and then, with r²SCAN, the best at each charge that the defect held. A relaxation stops, often at its first step in the second functional, once it is predicted to gain under 4 meV more in the first or 8 meV in the second, and that gain is counted. One that runs out of steps may have up to 50 meV left. The size correction (after Kumagai and Oba) uses a static permittivity of 9.6 to 11.9 by axis.", "The remaining notes are on the crystal's structure and ground state.", "The gap of an oxide of Zn, Cd, In or tetravalent Sn in r²SCAN is often half the real one."], "caution": "Some of these results are doubtful; see the notes after them.", "structure": {"cell": {"a": 4.76, "c": 3.201}, "sites": [["Sn", "2a", 0, 0, 0], ["O", "4f", 0.3059, 0.3059, 0]], "relaxed_in": "r²SCAN", "starting_structure": "a measured one from the Crystallography Open Database"}, "values": {"stable_charges": null, "transition_levels": null}, "ground_state": {"method": "r²SCAN", "program": "our DFT code", "energy_above_hull_meV_per_atom": 0, "magnetic_order": "none"}, "notes_on_the_results": {"notes": ["VASP then relaxed the perfect cell and eight of the defect's structures in HSE06, on the same lattice. The perfect cell's atoms hardly moved. The valence-band top is the perfect cell's highest level, moved by r²SCAN's step from its k-point to the true top, and the gap of 2.8 eV is HSE06's by our DFT code. These values leave out spin–orbit coupling, which hardly changes the ground state's gap.", "With r²SCAN, VASP also relaxed the states that are stable or nearly so in a larger supercell, of 144 atoms whose images lie 13.5 Å apart, and corrected them likewise. That changed their energies by +0.03 eV at +1, −0.02 eV at 0 and +0.01 eV at −1. HSE06 wasn't run in that cell, and its energies at those charges are given the same changes.", "Its levels in HSE06 aren't settled, since not every run finished soundly.", "Counting from the valence-band top, the study from r²SCAN's energies, in the same gap, has (+1/0) at 0.79 eV; (0/−1) at 1.99 eV.", "These further numbers aren't settled. By HSE06's own states, at +1, 0, −1 and −2, (+1/0) lies 0.08 eV above the valence-band top, (0/−1) lies 1.08 eV above the valence-band top and (−1/−2) lies 0.17 eV below the conduction-band bottom.", "This defect has settled charges or levels only in r²SCAN, so no other functional confirms them.", "Across a series of dopants on Sn's site in this crystal, r²SCAN, HSE06 and DD-RSH-CAM only partly agree on the trend of the levels that all three give as values. Among 12 dopants, 15 pairs of those levels have the same charges and lie at least 5% of the gap apart in some functional, and all three put 10 of these pairs in the same order. That leaves out any level that one of them doesn't settle, on which they may agree less. On whether a dopant can turn positive, negative, both or neither anywhere in the gap, they agree for 8 of the 12 whose stable charges all three give."]}, "run_times": {"this_property": ["Our DFT code, r²SCAN single point (6 atoms, 175 k-points): 2 s on 4 vCPUs (AMD EPYC).", "Our DFT code, HSE06 single point (6 atoms, 175 k-points): 9 s on 16 vCPUs (AMD EPYC).", "Our DFT code, r²SCAN single point with band energies (6 atoms, 250 k-points, bands at 4 k-points): 5 s on 4 vCPUs (AMD EPYC).", "Our DFT code, r²SCAN DFPT Γ-point phonons, permittivity and Born charges with their ground state (6 atoms, 192 k-points, further k-points of its own for the field's response): 4 s on one H100 GPU.", "pydefect, finite-size charge corrections, 52 runs: 2 to 3 s each on 4 vCPUs (AMD EPYC), summing to 2.1 min.", "Its runs, timed or not, include those on the perfect crystal, and the semilocal search for the defect's structures."]}}